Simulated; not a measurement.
{"formula": "FeSi", "space_group": "P2_13", "property": "the optical frequencies, with the atoms that move in each", "method": {"name": "lattice dynamics at Γ, starting from the crystal as relaxed in vdW-DF2", "program": "VASP 6.6.1", "run_in": "vdW-DF2", "as_run": ["VASP calculated the vibrations at Γ from displacements in vdW-DF2, for the relaxed crystal."], "in_general": "The harmonic frequencies at the zone centre of the primitive cell are calculated in the ground state's own method and magnetic order, for a metal or an insulator. They leave out the longitudinal shift, anharmonicity and the rest of the zone, so they can't show that a crystal is stable. Against 15 or more crystals' measurements, r²SCAN's and HSE06's highest frequency was typically 2 or 3% off, more if soft. Our DFT code gives the force constants, or VASP the forces on displaced atoms, from which our own scripts take them. The scripts impose the crystal's symmetry and the acoustic sum rule, and find the modes."}, "notes": ["VASP calculated the vibrations at Γ from displacements in vdW-DF2, for the relaxed crystal."], "structure": {"cell": {"a": 4.538}, "sites": [["Fe", "4a", 0.1171, 0.1171, 0.1171], ["Si", "4a", 0.411, 0.411, 0.411]], "relaxed_in": "vdW-DF2", "starting_structure": "a calculated one from the Materials Project"}, "values": {"lowest_optical_vibration_at_Γ_in_cm⁻¹": 194, "highest_vibration_at_Γ_without_the_longitudinal_shift_in_cm⁻¹": 430}, "notes_on_the_results": {"notes": ["Optical vibrations at Γ in cm⁻¹, each with the element that has the largest share of its kinetic energy: 194 (×2, 53% Fe), 211 (98% Fe), 214 (×3, 62% Fe), 277 (×3, 54% Fe), 312 (×2, 53% Si), 312 (×3, 52% Fe), 327 (×3, 53% Si), 372 (98% Si), 430 (×3, 82% Si). In a polar crystal these are the transverse frequencies.", "Each element's frequency in cm⁻¹, if one of its atoms moved in every primitive cell, all in step, with the other atoms held, as a root mean square over sites and directions: Fe 257 and Si 316. The root mean square of all the frequencies at Γ, with the three acoustic ones as zero, is 288 cm⁻¹."]}, "run_times": {"this_calculation": ["VASP, vdW-DF2 forces in one displaced cell for Γ phonons, 4 runs (8 atoms, 432 k-points): 3.1 to 4.7 min each on 16 vCPUs, summing to 16 min."]}}